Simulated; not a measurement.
{"formula": "LiV3O6", "space_group": "P1", "property": "refractive index and optical absorption", "method": {"name": "r²SCAN+U by independent particles, moved to HSE06's gap, without excitons, local fields, phonons or spin–orbit coupling", "program": "dft", "known_error": "We have no test on magnets, and in our tests on 54 other crystals with direct gaps over 1.2 eV, it missed the refractive index measured below the gap by 3% on average."}, "notes": ["HSE06 can hold up moments and open a false gap in a compound that is really a metal, as many with one d electron or a mixed valence are.", "The onsets share the error of HSE06's gap. In our tests on seven magnetic oxides of Ti or V, HSE06's gap was 0.9 to 2.2 eV wider than the measured one.", "The remaining notes are on the crystal's structure and ground state.", "The crystal lies 32 meV per atom above another structure of this formula, one built by analogy with a form of LiMn₃O₆, in space group Cm.", "In our tests on oxides, the gap in r²SCAN with a U missed measured ones by 0.5 eV on average, and was about as often too wide as too narrow.", "r²SCAN+U can choose the wrong magnetic order, or give one to a crystal that really has none."], "caution": "Some of these results are doubtful; see the notes after them.", "values": {"refractive_index_at_long_wavelengths": 2.48, "electronic_permittivity": 6.16, "refractive_index_at_589_nm": 2.85, "refractive_index_at_589_nm_by_polarisation": {"at 20° from b": 2.55, "at 60° from c": 2.76, "at 29° from a": 3.21}, "birefringence_at_long_wavelengths": 0.36, "birefringence_at_589_nm": 0.667, "abbe_number": null, "onset_of_direct_absorption_at_1_per_μm_eV": 2.32, "onset_above_band_gap_eV": 0.03, "onset_of_direct_absorption_at_10_per_μm_eV": 2.41, "direct_absorption_at_589_nm_per_μm": 0, "efficiency_of_an_ideal_solar_cell_0.5_μm_thick_by_direct_absorption_percent": 15.7}, "structure": {"cell": {"a": 4.887, "b": 4.988, "c": 5.343, "alpha": 62.95, "beta": 89.78, "gamma": 61.27}, "sites": [["Li", "1a", 0, 0, 0], ["V", "1a", 0.2112, 0.5558, 0.6401], ["V", "1a", 0.5051, 0.9909, 0.5343], ["V", "1a", 0.6968, 0.5792, 0.1404], ["O", "1a", 0.1119, 0.4325, 0.3571], ["O", "1a", 0.3364, 0.7432, 0.8326], ["O", "1a", 0.4158, 0.7605, 0.3537], ["O", "1a", 0.5799, 0.091, 0.8367], ["O", "1a", 0.7884, 0.0717, 0.3614], ["O", "1a", 0.9334, 0.4899, 0.8344]], "relaxed_in": "r²SCAN+U (U = 1 eV on V)", "starting_structure": "a calculated one from the Materials Project"}, "ground_state": {"method": "r²SCAN+U", "program": "dft", "energy_above_hull_meV_per_atom": 32, "magnetic_order": "antiferromagnetic", "kind_of_order_is_decided_in_this_method": false}, "notes_on_the_results": {"notes": ["Every transition is moved up by 1.26 eV, which makes the least direct gap 2.32 eV, as in HSE06. The band gap in HSE06 is 2.29 eV, and without phonons nothing is absorbed between the two.", "The transition across r²SCAN+U's least direct gap is weak: its Kane energy 2|p|²/m is 0.05 eV, as a mean over polarisations. No transition at that point up to 3.0 eV higher has a mean Kane energy of 1 eV. But absorption is strong just above that gap, so the transition across the least direct gap doesn't describe the edge.", "The polarisations' onsets lie close together: their spread, from where one reaches 1 per μm to where all do, is 0.05 eV.", "Up to 9 eV, the mean ε₂, smoothed by 0.1 eV, has peaks of 6.7 at 2.8 eV, 5.8 at 5.5 eV and 7.0 at 8.6 eV.", "The mean index rises by 0.3059 from 656 to 486 nm, for an Abbe number of 6.1, which doesn't count, since the crystal absorbs at or near those wavelengths.", "Sunlight (AM1.5G) offers 9.1 mA/cm² above the band gap of 2.29 eV, of which a film 500 nm thick on a mirror, with no reflection at its front, absorbs 8.6. With only the radiative loss of a perfect absorber with that gap, a film's efficiency would be 15.7%. That is as uncertain as the absorption near the edge.", "The shift exceeds the gap that it corrects, so the strength of the absorption near the edge is uncertain. Where that absorption is strong, the index is uncertain too, even at long wavelengths. In a magnet one shift for all transitions is crude, and those within an ion's own shell, which colour many such crystals, are missing."]}, "run_times": {"this_property": ["HSE06 single point with band energies (20 atoms, 40 k-points, bands at 7 k-points, spin-polarised): 96 s on 16 vCPUs (AMD EPYC).", "r²SCAN+U single point with independent-particle optics (20 atoms, 192 k-points, 96-point k-mesh for the optics, 157 bands, k·p interpolation between the k-points, spin-polarised): 3.1 min on 16 vCPUs (Intel Xeon).", "r²SCAN+U single point with independent-particle optics (20 atoms, 192 k-points, 1 k-point for the optics, 55 empty bands, spin-polarised): 2.4 min on 16 vCPUs (Intel Xeon).", "Together these used 1.9 vCPU-hours."]}}